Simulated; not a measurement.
{"formula": "LaMoN3", "space_group": "C2/c", "property": "orbital make-up of the electronic states", "method": {"name": "r²SCAN, with Löwdin's projections of the states", "program": "our DFT code", "known_error": "In our tests on 61 crystals, our DFT code and VASP agreed within 0.05 eV on a centre and 1 point on a share nine times in ten, but another choice of orbitals often changes a share by 10 to 60% of itself, and typically moves a centre by 0.1 eV, or by 0.3 for an early metal's d and 0.7 for a metal's p."}, "notes": ["Our DFT code projects the states on free atoms' orbitals, made orthogonal by Löwdin's method, and our own script averages over energy, so counts and shares are approximate.", "A shell's centre is the mean energy of the middle 80% of its filled states, over all its element's atoms, and its marks are the means around their 10% and 90% points. Its count includes its share of the bonds, so a formally empty shell has one too.", "What a shell has below the lowest energy that is counted, as in the 2s bands of N, O and F, is left out, so its count can be short.", "Energies are from the valence-band top, and states are counted down to −12 eV. A shell may have gaps between its marks, so its centre is a mean and needn't be a level. Weight in a distant band can pull a mark far out, and the centre too.", "The shares of the highest filled and the lowest empty state are means over any states that are degenerate with them. Those within 0.3 eV can differ, since a flatter band nearby can outweigh that state.", "The rest of the states lies in shells that aren't named, such as most elements' outer s, or in no orbital, as between the atoms. Most metals' empty p shells aren't projected on, so their neighbours' counts and shares take in part of that weight.", "The d shell of La is wide enough to take in part of the neighbours' states, so its weight in the filled states can be too high.", "The f shell of La is empty in the free atom, so its count is mixed in from other states, and its weight in the filled states depends much on the projection.", "r²SCAN puts the empty f levels of La too low, so their share of the lowest empty states can be too high.", "The remaining notes are on the crystal's structure and ground state.", "The gap in r²SCAN is typically 20 to 30% too narrow, by our tests."], "values": {"filled_shells": {"La 5d": {"electrons_per_atom": 1.3, "centre_eV": -2.16, "lower_mark_eV": -4.1, "upper_mark_eV": -0.5}, "La 4f": {"electrons_per_atom": 0.2, "centre_eV": -1.12, "lower_mark_eV": -3.9, "upper_mark_eV": -0.2}, "Mo 4d": {"electrons_per_atom": 3.9, "centre_eV": -3.33, "lower_mark_eV": -5.3, "upper_mark_eV": -1.9}, "N 2p": {"electrons_per_atom": 3.9, "centre_eV": -1.93, "lower_mark_eV": -3.9, "upper_mark_eV": -0.3}}, "shares_within_0.3_eV_of_the_valence_band_top_percent": {"N 2p": 87, "La 5d": 4, "La 4f": 3, "Mo 4d": 2, "the rest": 4}, "shares_within_0.3_eV_of_the_conduction_band_bottom_percent": {"Mo 4d": 51, "N 2p": 25, "La 5d": 11, "La 4f": 7, "the rest": 5}, "shares_of_the_highest_filled_state_percent": {"N 2p": 89, "La 4f": 4, "La 5d": 2, "Mo 4d": 1, "the rest": 5}, "shares_of_the_lowest_empty_state_percent": {"Mo 4d": 49, "N 2p": 25, "La 5d": 12, "La 4f": 6, "the rest": 7}}, "structure": {"cell": {"a": 10.797, "b": 10.099, "c": 6.294, "beta": 107.72}, "sites": [["La", "4e", 0, 0.0927, 0.25], ["La", "4e", 0, 0.6833, 0.25], ["Mo", "8f", 0.2093, 0.4102, 0.2539], ["N", "8f", 0.1149, 0.112, 0.6545], ["N", "8f", 0.1333, 0.2594, 0.1453], ["N", "8f", 0.1506, 0.4778, 0.4986]], "relaxed_in": "r²SCAN", "starting_structure": "a calculated one from the Materials Project"}, "ground_state": {"method": "r²SCAN", "program": "our DFT code", "energy_above_hull_meV_per_atom": 0, "magnetic_order": "none"}, "run_times": {"this_property": ["Our DFT code, r²SCAN single point with density of states (20 atoms, 80 k-points, 640-point k-mesh for the density of states): 47 s on 16 vCPUs (AMD EPYC)."]}}